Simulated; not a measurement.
{"formula": "Fe3O4", "space_group": "Fd-3m", "property": "sound speeds, the Debye temperature, and rough estimates of the thermal conductivity", "method": {"name": "Christoffel's equation for sound, starting from the crystal as relaxed in vdW-DF2", "program": "VASP 6.6.1", "run_in": "vdW-DF2", "by_quantity": ["Debye temperature, longitudinal speed of sound, transverse speed of sound: vdW-DF2, from the elastic constants"], "in_general": "The elastic constants, from strained cells in the ground state's own method, give the speeds and the Debye temperature. Cahill's model gives the conductivity of a glass, and Slack's formula a rough one for the crystal, with no scattering calculated and the anharmonicity guessed from Poisson's ratio. In our test on 51 measured crystals, with r²SCAN's elastic constants, Slack's was typically off by a factor of 2.6, either way. The ground state's own program gives the stresses. Our own scripts fit the elastic constants to them, and apply the published formulas.", "caveats": ["The ground state's runs didn't search the filling of the open d or f shell, so a state of lower energy, perhaps with a gap, may have been missed."]}, "structure": {"origin_choice": 2, "cell": {"a": 8.542}, "sites": [["Fe", "8a", 0.125, 0.125, 0.125], ["Fe", "16d", 0.5, 0.5, 0.5], ["O", "32e", 0.2546, 0.2546, 0.2546]], "relaxed_in": "vdW-DF2", "starting_structure": "a measured one from the Crystallography Open Database"}, "values": {"longitudinal_sound_speed_of_a_polycrystal_in_km/s": 6.71, "shear_sound_speed_of_a_polycrystal_in_km/s": 3.22, "Debye_mean_of_the_sound_speeds_in_km/s": 3.62, "highest_sound_speed_in_any_direction_in_km/s": 6.87, "lowest_sound_speed_in_any_direction_in_km/s": 2.89, "acoustic_impedance_of_a_polycrystal_in_MRayl": 33.1, "Debye_temperature_from_the_elastic_constants_in_K": 482, "least_lattice_thermal_conductivity_at_300_K_by_Cahill's_model_in_W/(m_K)": 1.2, "lattice_thermal_conductivity_at_300_K_by_Slack's_formula_in_W/(m_K)": null}, "notes_on_the_results": {"notes": ["Sound, from the elastic constants by VASP's vdW-DF2: in a polycrystal 6.71 km/s lengthwise and 3.22 in shear, from a bulk modulus of 154 GPa, a shear modulus of 51.2 GPa and a density of 4.93 g/cm³. Its acoustic impedance is 33.1 MRayl.", "The three waves' speeds in km/s are 6.50, 3.47 and 3.47 along a. Over all directions they range from 2.89 to 6.87.", "Debye temperature: 482 K, from a mean speed of 3.62 km/s, which is over the single crystal's directions and weights the slowest waves most.", "Cahill's model gives 1.20 W/(m K) at 300 K for the conductivity that its lattice would have as a glass, which is roughly the least that it could have.", "In vdW-DF2 it is a metal, whose electrons carry and scatter heat, so Slack's estimate is left out."]}, "run_times": {"this_calculation": ["The learned potential PET-OMat, finite-difference Hessian to precondition DFT's relaxation, 3 runs (14 atoms): 9 s each on 4 vCPUs (AMD EPYC), summing to 27 s.", "VASP, vdW-DF2 relaxation in a fixed cell for the elastic constants, 3 runs (14 atoms, 10×10×10 k-mesh, spin-polarised): from 12 min (3 steps) to 88 min (5 steps) on 16 vCPUs, summing to 3.0 h.", "Together these used 48 vCPU-hours."]}}